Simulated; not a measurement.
{"formula": "RuRh2IrGa4", "space_group": "R-3m", "property": "orbital make-up of the electronic states", "method": {"name": "r²SCAN, with Löwdin's projections of the states", "program": "our DFT code", "known_error": "In our tests on 61 crystals, our DFT code and VASP agreed within 0.05 eV on a centre and 1 point on a share nine times in ten, but another choice of orbitals often changes a share by 10 to 60% of itself, and typically moves a centre by 0.1 eV, or by 0.3 for an early metal's d and 0.7 for a metal's p."}, "notes": ["Our DFT code projects the states on free atoms' orbitals, made orthogonal by Löwdin's method, and our own script averages over energy, so counts and shares are approximate.", "A shell's centre is the mean energy of the middle 80% of its filled states, over all its element's atoms, and its marks are the means around their 10% and 90% points. Its count includes its share of the bonds, so a formally empty shell has one too.", "Energies are from the Fermi level, and states are counted down to −12 eV, or −17 for Ga 4s and Ga 4p. A shell may have gaps between its marks, so its centre is a mean and needn't be a level. Weight in a distant band can pull a mark far out, and the centre too.", "Densities of states are of both spins, and are converged to about 5%, except beside narrow peaks and in dips. Those at the Fermi level are averaged over about 0.1 eV, so beside a steep edge they take in its tail.", "The rest of the states lies in shells that aren't named, such as most elements' outer s, or in no orbital, as between the atoms. Most metals' empty p shells aren't projected on, so their neighbours' counts and shares take in part of that weight.", "These states are calculated without spin–orbit coupling, which would split Ir 5d."], "values": {"filled_shells": {"Ru 4d": {"electrons_per_atom": 7.6, "centre_eV": -2.46, "lower_mark_eV": -5.5, "upper_mark_eV": -1.0}, "Rh 4d": {"electrons_per_atom": 8.4, "centre_eV": -3.08, "lower_mark_eV": -5.7, "upper_mark_eV": -1.3}, "Ir 5d": {"electrons_per_atom": 8.1, "centre_eV": -3.29, "lower_mark_eV": -6.1, "upper_mark_eV": -1.5}, "Ga 4s": {"electrons_per_atom": 1.0, "centre_eV": -8.15, "lower_mark_eV": -10.4, "upper_mark_eV": -4.9}, "Ga 4p": {"electrons_per_atom": 2.1, "centre_eV": -4.81, "lower_mark_eV": -8.9, "upper_mark_eV": -1.7}}, "states_at_the_fermi_level_per_eV_per_atom": 0.18, "mean_states_per_eV_per_atom_in_ranges_from_the_fermi_level": {"−1.5 to 0 eV": 0.52, "−0.3 to 0 eV": 0.19, "0 to 0.3 eV": 0.18, "0 to 1.5 eV": 0.41}, "shares_at_the_fermi_level_percent": {"Rh 4d": 29, "Ru 4d": 25, "Ga 4p": 17, "Ir 5d": 15, "Ga 4s": 7, "the rest": 7}, "states_at_the_fermi_level_per_eV_per_atom_of_its_element": {"Ru 4d": 0.37, "Rh 4d": 0.21, "Ir 5d": 0.21, "Ga 4s": 0.027, "Ga 4p": 0.061}}, "structure": {"cell": {"a": 4.246, "c": 20.821}, "sites": [["Ru", "3a", 0, 0, 0], ["Rh", "6c", 0, 0, 0.2489], ["Ir", "3b", 0, 0, 0.5], ["Ga", "6c", 0, 0, 0.1237], ["Ga", "6c", 0, 0, 0.3738]], "relaxed_in": "r²SCAN", "starting_structure": "a calculated one from the Alexandria database"}, "ground_state": {"method": "r²SCAN", "program": "our DFT code", "energy_above_hull_meV_per_atom": 3, "magnetic_order": "none"}, "notes_on_the_results": {"notes": ["Within 1.5 eV of the Fermi level the density of states, per eV and atom and averaged over about 0.1 eV, is highest (1.17) at −1.35 eV. Within 1.5 eV of the Fermi level it is lowest (0.17) at +0.10 eV."]}, "run_times": {"this_property": ["Our DFT code, r²SCAN single point with density of states (8 atoms, 10×10×10 k-mesh, 18×18×18 k-mesh for the density of states): 27 s on 16 vCPUs (AMD EPYC)."]}}